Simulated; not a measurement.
{"material": "amorphous SiO₂/largely crystalline HfO₂ with an oxide layer of 50% La and 50% Zr, at 3.6×10¹⁴ cations/cm²", "family": "thinner and thicker dipole layers between amorphous silica and largely crystalline hafnia", "design": {"dopant": "La", "codopant": "Zr", "share": 50, "cations": 4}, "added_cations_1e14_per_cm2": {"La": 1.81, "Zr": 1.81}, "method": "Learned potentials made this structure. NEP89 quenched the two films, and PET-MAD relaxed them, and then, with every mass set to 25 u, melted the middle of the stack at 5000 K, held it at 3200 K for 4.5 ps, cooled it to 1400 K in 9 ps and then to 100 K, and relaxed it. r²SCAN at 500 eV (PAW, Γ point, dipole correction) then relaxed it for up to 12 steps, towards 0.12 eV/Å. Atoms tagged 0 stayed where the potentials put them, and those tagged 2 moved as one body. The undoped stacks' and crystalline oxides' values were calculated beforehand in the DFT code, with the same PAW files. A threshold shift is the vacuum step of a blank, which is the same stack with a layer of HfO₂, less this stack's. The blank's layer has as many cations as this one. What HSE06 adds to the blank is taken from a blank with eight. No cell was tested for whether bonds still join the silica to the hafnia.", "check_against_measurements": "At this dose the method failed its check. With La, Al and Y, mean shifts from the blank were 0.165 V off, where predicting no shift gives 0.166, though the three came out in the measured order. From the stack with no layer, which wasn't the check's zero, they were 0.05 V off. The measured values were interpolated or scaled from other doses, and the other elements and quantities are unchecked at this one. Measured with La alone, in other stacks: −55 mV for each 10¹⁴/cm² (Suarez-Segovia et al., IEEE Electron Device Letters), and −0.35 V from a cap of unknown dose (Sato et al., VLSI Symposium 2008). No measured shift was compared for Zr.", "limits": "There is no silicon channel, gate metal or fixed charge, and the layer was put at the interface by hand. The potentials have no explicit long-range electrostatics. PET-MAD's energies favour large dipoles more than r²SCAN's do, so it probably exaggerates differences between layers. The slab's free faces can set its gap. The melt's height is fixed by an assumed volume for each oxide, which the added thickness mostly repeats.", "note": "This is one small glass. Its step scatters from glass to glass by 0.6 to 1.2 V, depending on the layer, so only the mean of many is a prediction. A state's shares are as the DFT code divides it among the atoms, and another division would give other shares.", "zero_of_the_shifts": "The blank only adds HfO₂ to HfO₂, which should shift nothing, yet its vacuum step lies 0.21 ± 0.05 V from that of the stack with no layer, for an unknown cause. So the zero of these shifts is unsure by about that much, and those from the blank were mostly more negative than the measured ones.", "threshold_shift_of_all_cells_V": {"mean": -0.257, "standard_error": 0.071, "cells": 127, "mean_from_the_stack_with_no_layer": -0.046}, "r2SCAN": {"vacuum_step_hafnia_less_silica_eV": -1.122, "slab_gap_eV": 2.873, "highest_filled_state_shares": {"O": 0.36, "Si": 0.64, "Hf": 0.0, "La": 0.0, "Zr": 0.0}, "lowest_empty_state_shares": {"O": 0.94, "Si": 0.04, "Hf": 0.0, "La": 0.01, "Zr": 0.01}, "threshold_shift_V": -0.491, "largest_force_left_eV_per_angstrom": 0.362, "dopants": {"La": {"effective_coordination_number": 6.09, "oxygen_bond_angstrom": 2.458, "share_of_its_oxygens_on_Si": 0.47, "share_of_its_oxygens_on_Hf": 0.67}, "Zr": {"effective_coordination_number": 4.88, "oxygen_bond_angstrom": 2.068, "share_of_its_oxygens_on_Si": 0.4, "share_of_its_oxygens_on_Hf": 0.6}}, "Si_O_Si_bridges": 44, "oxygens_on_one_Si": 7, "O_O_bonds": 1}, "structure_from_the_learned_potentials": {"cell_angstrom": [10.5, 10.5, 28.0], "elements": "O O O O O O Si O O O O Si O Si O O O O O O Si Si O O O Si O O Si Si O O Si O O O Si Si O O O Si O Si O Si O O O O O Si Si Si O O Si Si O Si O Si O Si O O O Si O O O Si O Hf Hf O O Hf O Hf Hf O O Hf O O Hf O O O O O Hf Hf Hf O O O O O O Hf O Hf O O O Hf O Hf O Hf Hf Hf O O Hf O O O O O O Hf O O O O O O O O Hf O O O Hf Hf O O Hf Hf O O O O O O La O O La Zr Zr O", "tags": "01110010100100101010101110010100001011001011010001100111001001001101110112221122112222222111111122212222122211122111112121111222112112212122211111111111111", "positions_angstrom": [[5.513, 0.102, 5.644], [9.656, 0.61, 9.94], [10.35, 6.439, 12.229], [5.9, 6.831, 10.545], [1.048, 9.253, 6.407], [4.401, 6.578, 8.532], [4.309, 3.749, 9.764], [0.268, 1.223, 5.602], [5.798, 10.335, 12.896], [9.171, 1.807, 7.588], [7.974, 6.078, 5.474], [2.295, 3.185, 13.808], [6.774, 4.021, 6.452], [9.333, 6.546, 8.216], [8.106, 0.571, 12.074], [2.059, 8.61, 8.721], [9.31, 8.806, 11.312], [5.366, 3.629, 8.534], [9.27, 6.631, 9.826], [2.837, 3.448, 9.094], [5.031, 7.706, 9.516], [8.251, 4.642, 6.253], [3.777, 3.253, 13.077], [5.289, 7.431, 13.054], [1.733, 1.598, 13.828], [6.03, 10.327, 8.658], [4.247, 4.987, 6.49], [6.282, 0.325, 10.186], [10.263, 1.562, 8.741], [2.359, 8.724, 10.278], [8.074, 7.434, 7.661], [4.642, 2.486, 6.235], [9.298, 1.867, 5.968], [9.106, 3.44, 5.531], [0.138, 0.332, 12.528], [2.879, 0.58, 6.142], [6.481, 0.742, 11.769], [1.442, 6.117, 11.778], [4.71, 0.629, 8.117], [7.489, 8.835, 5.547], [2.505, 3.706, 15.328], [4.408, 0.924, 6.527], [1.684, 7.374, 10.785], [1.809, 0.626, 12.17], [7.22, 0.104, 7.604], [5.39, 3.457, 13.123], [5.75, 8.758, 8.42], [9.016, 5.047, 7.642], [2.831, 7.26, 6.586], [1.938, 2.075, 11.299], [1.745, 10.098, 10.796], [1.318, 0.357, 6.523], [1.547, 7.996, 7.313], [1.623, 3.295, 10.257], [0.426, 7.551, 16.783], [1.521, 4.805, 10.806], [7.268, 7.373, 6.228], [4.265, 6.544, 6.91], [5.897, 4.909, 12.552], [5.257, 3.793, 6.921], [1.049, 0.831, 8.06], [6.188, 6.475, 12.139], [5.643, 7.14, 6.267], [7.098, 10.354, 5.992], [6.127, 2.298, 12.173], [3.994, 8.6, 10.392], [0.276, 7.023, 7.596], [9.474, 10.424, 11.42], [7.807, 6.756, 12.158], [0.268, 2.935, 9.426], [8.124, 0.929, 5.33], [9.165, 7.171, 11.377], [6.745, 2.03, 17.183], [0.496, 1.968, 22.239], [0.497, 7.223, 22.237], [5.75, 3.121, 22.661], [2.65, 8.564, 15.08], [5.69, 3.684, 16.709], [9.251, 8.372, 22.662], [9.248, 9.808, 21.133], [0.494, 0.967, 18.474], [9.314, 10.022, 18.902], [2.242, 8.37, 22.663], [7.496, 7.224, 22.242], [7.496, 0.719, 20.653], [3.996, 0.718, 20.651], [2.247, 4.557, 21.14], [5.747, 8.372, 22.67], [9.247, 5.93, 22.611], [5.76, 4.766, 18.981], [9.458, 4.823, 15.211], [4.039, 4.904, 16.982], [5.736, 8.782, 17.292], [2.344, 8.688, 17.051], [7.636, 0.91, 18.543], [2.352, 4.789, 19.04], [7.5, 3.445, 20.846], [3.997, 5.97, 20.655], [0.5, 5.961, 20.658], [9.276, 9.802, 15.153], [0.498, 3.436, 20.848], [3.996, 7.221, 22.242], [5.744, 0.681, 22.607], [2.246, 9.806, 21.132], [4.19, 2.406, 17.4], [0.497, 8.685, 20.839], [2.25, 5.928, 22.612], [5.748, 4.561, 21.136], [2.235, 7.287, 18.618], [3.82, 0.827, 18.576], [9.257, 7.346, 18.705], [5.746, 9.809, 21.138], [9.251, 4.559, 21.139], [7.522, 6.102, 18.477], [5.831, 7.342, 18.83], [9.255, 4.836, 18.951], [2.392, 3.54, 17.347], [5.721, 10.276, 18.975], [2.245, 3.118, 22.669], [7.519, 10.066, 17.075], [3.997, 3.444, 20.851], [4.126, 7.564, 17.023], [0.673, 4.796, 17.122], [4.076, 6.185, 18.537], [5.849, 3.216, 14.701], [9.246, 0.678, 22.606], [3.998, 8.692, 20.853], [0.496, 0.712, 20.654], [7.463, 4.654, 16.993], [7.507, 7.574, 16.919], [7.496, 5.971, 20.658], [9.259, 2.079, 18.444], [9.211, 8.734, 17.128], [9.247, 3.12, 22.666], [5.745, 5.93, 22.61], [2.15, 2.074, 18.825], [7.497, 1.975, 22.235], [0.469, 6.226, 18.536], [7.496, 8.692, 20.851], [2.246, 0.676, 22.604], [3.996, 1.971, 22.236], [9.376, 3.682, 16.708], [2.175, 10.031, 18.998], [0.652, 10.181, 16.866], [2.363, 6.387, 13.042], [1.113, 4.092, 13.257], [9.064, 2.025, 15.354], [5.602, 9.32, 15.294], [0.878, 5.872, 14.77], [3.041, 10.276, 12.838], [0.712, 2.218, 16.723], [7.162, 0.56, 14.908], [4.221, 8.958, 13.818], [0.118, 0.835, 15.129], [3.904, 10.065, 17.105]]}, "structure_after_r2SCAN": {"cell_angstrom": [10.5, 10.5, 28.0], "elements": "O O O O O O Si O O O O Si O Si O O O O O O Si Si O O O Si O O Si Si O O Si O O O Si Si O O O Si O Si O Si O O O O O Si Si Si O O Si Si O Si O Si O Si O O O Si O O O Si O Hf Hf O O Hf O Hf Hf O O Hf O O Hf O O O O O Hf Hf Hf O O O O O O Hf O Hf O O O Hf O Hf O Hf Hf Hf O O Hf O O O O O O Hf O O O O O O O O Hf O O O Hf Hf O O Hf Hf O O O O O O La O O La Zr Zr O", "tags": "01110010100100101010101110010100001011001011010001100111001001001101110112221122112222222111111122212222122211122111112121111222112112212122211111111111111", "positions_angstrom": [[5.513, 0.102, 5.644], [9.711, 0.615, 9.949], [10.398, 6.467, 12.164], [6.007, 6.876, 10.481], [1.048, 9.253, 6.407], [4.401, 6.578, 8.532], [4.317, 3.861, 9.766], [0.268, 1.223, 5.602], [5.843, 10.588, 12.816], [9.171, 1.807, 7.588], [7.974, 6.078, 5.474], [2.724, 3.277, 13.723], [6.774, 4.021, 6.452], [9.333, 6.546, 8.216], [8.224, 0.577, 12.08], [2.059, 8.61, 8.721], [9.51, 8.868, 11.342], [5.366, 3.629, 8.534], [9.297, 6.7, 9.834], [2.837, 3.448, 9.094], [5.071, 7.707, 9.481], [8.251, 4.642, 6.253], [4.15, 3.204, 13.01], [5.259, 7.543, 12.916], [1.862, 1.907, 13.688], [6.03, 10.327, 8.658], [4.247, 4.987, 6.49], [6.384, 0.362, 10.152], [10.263, 1.562, 8.741], [2.471, 8.85, 10.233], [8.074, 7.434, 7.661], [4.642, 2.486, 6.235], [9.298, 1.867, 5.968], [9.106, 3.44, 5.531], [0.29, 0.458, 12.49], [2.879, 0.58, 6.142], [6.634, 0.87, 11.68], [1.326, 6.144, 11.426], [4.71, 0.629, 8.117], [7.489, 8.835, 5.547], [2.727, 4.017, 15.121], [4.408, 0.924, 6.527], [1.869, 7.563, 11.008], [1.934, 0.776, 12.06], [7.22, 0.104, 7.604], [5.752, 3.542, 13.045], [5.75, 8.758, 8.42], [9.016, 5.047, 7.642], [2.831, 7.26, 6.586], [1.936, 2.232, 11.216], [1.897, 10.247, 10.712], [1.318, 0.357, 6.523], [1.547, 7.996, 7.313], [1.573, 3.352, 10.094], [0.736, 7.674, 16.563], [1.258, 4.947, 10.388], [7.268, 7.373, 6.228], [4.265, 6.544, 6.91], [6.076, 5.045, 12.519], [5.257, 3.793, 6.921], [1.049, 0.831, 8.06], [6.253, 6.601, 12.08], [5.643, 7.14, 6.267], [7.098, 10.354, 5.992], [6.466, 2.469, 12.01], [4.078, 8.654, 10.357], [0.276, 7.023, 7.596], [9.603, 10.484, 11.434], [7.849, 6.976, 12.18], [0.198, 2.964, 9.365], [8.124, 0.929, 5.33], [9.194, 7.276, 11.358], [7.036, 2.153, 17.087], [0.863, 2.037, 21.987], [0.864, 7.292, 21.985], [6.116, 3.19, 22.409], [2.88, 8.479, 14.838], [6.055, 3.847, 16.645], [9.617, 8.441, 22.41], [9.614, 9.876, 20.882], [0.872, 1.073, 18.265], [9.68, 10.129, 18.663], [2.608, 8.439, 22.412], [7.863, 7.293, 21.99], [7.863, 0.787, 20.401], [4.363, 0.787, 20.399], [2.614, 4.626, 20.889], [6.114, 8.441, 22.418], [9.614, 5.999, 22.359], [6.124, 4.808, 18.678], [9.938, 4.729, 14.894], [4.379, 5.05, 16.744], [6.148, 8.852, 17.083], [2.677, 8.811, 16.844], [8.007, 1.008, 18.344], [2.712, 4.896, 18.795], [7.867, 3.514, 20.594], [4.363, 6.038, 20.404], [0.866, 6.03, 20.406], [9.59, 9.887, 14.959], [0.865, 3.504, 20.596], [4.363, 7.289, 21.99], [6.11, 0.749, 22.356], [2.612, 9.874, 20.88], [4.5, 2.54, 17.128], [0.863, 8.754, 20.587], [2.616, 5.997, 22.36], [6.115, 4.63, 20.884], [2.565, 7.399, 18.375], [4.182, 0.917, 18.291], [9.59, 7.457, 18.49], [6.113, 9.878, 20.886], [9.617, 4.628, 20.888], [7.901, 6.211, 18.246], [6.202, 7.394, 18.59], [9.624, 4.914, 18.686], [2.739, 3.657, 17.162], [6.044, 10.331, 18.691], [2.611, 3.186, 22.417], [7.864, 10.193, 16.858], [4.364, 3.512, 20.599], [4.467, 7.746, 16.847], [1.009, 4.96, 16.912], [4.406, 6.31, 18.306], [6.234, 3.288, 14.586], [9.612, 0.747, 22.354], [4.364, 8.761, 20.601], [0.863, 0.78, 20.402], [7.879, 4.788, 16.732], [7.87, 7.687, 16.684], [7.862, 6.04, 20.406], [9.622, 2.176, 18.187], [9.55, 8.888, 16.909], [9.614, 3.189, 22.414], [6.112, 5.999, 22.358], [2.527, 2.176, 18.61], [7.864, 2.043, 21.983], [0.796, 6.359, 18.354], [7.863, 8.761, 20.599], [2.612, 0.744, 22.352], [4.362, 2.039, 21.985], [9.751, 3.79, 16.585], [2.553, 10.119, 18.73], [0.978, 10.29, 16.645], [2.399, 5.676, 12.634], [1.719, 4.365, 12.874], [9.336, 2.091, 15.273], [5.96, 9.392, 15.108], [1.076, 6.084, 14.758], [3.101, 10.468, 12.845], [1.082, 2.353, 16.516], [7.41, 0.756, 14.775], [4.463, 9.186, 13.758], [0.384, 0.943, 14.971], [4.136, 10.271, 16.716]]}, "run_times": ["melt and quench of 2 cells with the learned potential PET-MAD, 64 runs (155 atoms): 3,767 to 5,596 s each on 4 vCPUs (AMD EPYC, Intel Xeon).", "r²SCAN relaxation, 128 runs (155 atoms): 109 to 782 s each on 16 vCPUs (AMD EPYC, Intel Xeon).", "HSE06 single point, 3 runs (155 atoms): 532 to 714 s each on 16 vCPUs (AMD EPYC, Intel Xeon)."]}